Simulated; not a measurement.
{"formula": "Ti3SeBr7", "space_group": "P3", "property": "band gap", "method": {"name": "HSE06, without phonons or spin–orbit coupling", "program": "dft", "known_error": "In our tests on 44 magnetic insulators of 3d metals, HSE06 missed the measured gap, mostly an edge of absorption, by 0.7 eV on average, and was usually too wide."}, "notes": ["The least direct gap is taken within one spin.", "HSE06 can hold up moments and open a false gap in a compound that is really a metal, as many with one d electron or a mixed valence are.", "The remaining notes are on the crystal's structure and ground state.", "r²SCAN+U+rVV10 can choose the wrong magnetic order, or give one to a crystal that really has none.", "A U can give moments to a compound with one d electron that really has none, as it does the metal SrVO₃, and VO₂, whose ions really pair.", "With a U, an order of the d orbitals can distort a crystal far more than it really does."], "caution": "The crystal's structure or ground state is in some doubt; see the notes after the results.", "values": {"band_gap_eV": 2.27, "gap_type": "indirect", "valence_top_at": "M", "conduction_bottom_at": "A", "least_direct_gap_eV": 2.37, "least_direct_gap_at": "L", "sizes_of_the_largest_moments_within_atomic_spheres_μB": {"Ti": 0.86}}, "structure": {"cell": {"a": 7.439, "c": 6.203}, "sites": [["Ti", "3d", 0.1579, 0.3171, 0], ["Se", "1a", 0, 0, 0.2451], ["Br", "1b", "1/3", "2/3", 0.7515], ["Br", "3d", 0.0059, 0.4996, 0.2282], ["Br", "3d", 0.3277, 0.1712, 0.7515]], "relaxed_in": "r²SCAN+U+rVV10 (U = 1.4 eV on Ti)", "starting_structure": "a calculated one, made by putting other elements into a structure from the Materials Project or the Crystallography Open Database and relaxing it with the learned potential PET-OMat"}, "ground_state": {"method": "r²SCAN+U+rVV10", "program": "dft", "energy_above_hull_meV_per_atom": 10, "band_gap_eV": 1.46, "magnetic_order": "ferromagnetic", "kind_of_order_is_decided_in_this_method": false}, "notes_on_the_results": {"notes": ["Both edges belong to the majority spin.", "The remaining notes are on the crystal's structure and ground state.", "The crystal's relaxation began in space group P3m1 with 11 atoms in the primitive cell, and didn't keep that symmetry.", "The magnetic order is undecided, since an order that lay near or below parallel spins in rougher runs has no final run on this structure."]}, "run_times": {"this_property": ["HSE06 single point with band energies (11 atoms, 36 k-points, bands at 7 k-points, spin-polarised): 2.0 min on 16 vCPUs (AMD EPYC)."]}}